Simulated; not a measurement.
{"title": "The resistivity that dilute Mo adds to Ta", "method": "Plane-wave PAW DFT in our DFT code, at 570 eV with a Fermi–Dirac smearing of 0.1 eV. In a small cell of 64 sites, r²SCAN relaxed each defect from one or more shaken starts with no symmetry, and the lowest end was searched for lower electronic and magnetic states in each functional but LAK, which is run without spin, and only where r²SCAN finds no moment. A moment that gains under 0.01 eV is dropped. That form, and up to two within 0.2 eV of it, were then relaxed with their symmetry held in a large cell of 216 sites at the crystal's own lattice, which chose between them. The resistivity is that of a lone defect in the infinite metal, to all orders in the large cell's self-consistent potential (on 4×4×4 k-points), and is averaged over its equivalent sites and orientations. One at.% is one defect for each 100 of the crystal's atoms. PBEsol, RPBE and LAK take the same structure, scaled to their own volume of the crystal. It's the cold, dilute limit, with no phonons, clusters or Kondo effect, and with no spin–orbit coupling unless that is named.", "our tests": "In our r²SCAN tests on about ten symmetric defects in six good metals, a denser mesh or a smearing of 0.04 eV changed the resistivity by at most 2%, and a cell of half the size by at most 4% (or 5% for one very weak scatterer). On 28 impurities' places, about twice as many fresh starts of the same kinds found nothing lower by more than about 0.01 eV, but other kinds of start often did. The functionals' spread is no bound on the error. Where H, B, C, N, O, F, P, S, Cl or Ar stands for a host atom, it was also searched from farther off that site. That found a lower form or pair at about one site in five, as their records say. Other guests had that search only in a few roomy hosts. About 600 of the searched sites also had a wider search in VASP, which led to a still lower form or pair at about 4% of them, so some of the rest probably have one too.", "lab check": "This method passed its lab check on elemental metals. The main method differed from the measured residual resistivities of 67 solutes and vacancies, in 12 elemental metals, by 30% on average, where our limit for passing is 35%. The 6 vacancies were off by a factor of 1.6 on average (5 too high), and the 12 solutes in cobalt by a factor of 1.6 on average (11 too low). The worst was a magnetic solute, too low by a factor of 4.9 in r²SCAN, but within a quarter in three other functionals. The main method differed from 6 less certain values, among them Ru's only two, by a factor of 2.3 on average. We found no measurement for Rh, Ir or a compound.", "host": {"formula": "Ta", "structure": "bcc", "space group": "Im-3m (229)", "a, b and c in r²SCAN, Å": [3.305, 3.305, 3.305]}, "defects": [{"defect": "Mo on the Ta site", "the added resistivity in the dilute limit, in µΩ·cm per at.%, as a mean over directions": {"r²SCAN": 0.91, "PBEsol": 0.793, "RPBE": 0.893, "LAK": 1.22}, "the methods' range, as % of their mean": 45, "that resistivity from the small cell, in r²SCAN": {"relaxed": 0.945, "with the host's atoms left on their sites": 0.345, "relaxed, with spin–orbit coupling": 1.11}, "the relaxed defect, in r²SCAN": {"nearest atoms' distances from it, Å (and those of their sites in the perfect crystal)": ["8 Ta at 2.80 (2.86)", "6 Ta at 3.34 (3.31)"], "largest move of a host atom, Å": 0.06, "swelling of the crystal at a fixed number of sites, Å³, from the stress": -2.8, "Bader charge, e": -0.65}, "search": {"starts": 1}, "doubts": ["Some of these results are doubtful; see the notes after them."], "notes_on_the_results": {"doubts": ["Spin–orbit coupling, which these values lack, raises the small cell's by 17%."]}}], "series": ["The resistivity of Mo in place of an atom in conductors for wiring", "The resistivity of foreign atoms on the Ta site of Ta"], "structures, in r²SCAN": {"crystal": {"primitive vectors, Å": [[-1.6527, 1.6527, 1.6527], [1.6527, -1.6527, 1.6527], [1.6527, 1.6527, -1.6527]], "atoms, Å": ["Ta 0 0 0"], "supercell, in primitive vectors": [[6, 0, 0], [0, 6, 0], [0, 0, 6]]}, "Mo on the Ta site": {"place in the crystal, Å": [0.0, 0.0, 0.0], "nearest atoms, from there": ["Mo 0 0 0", "Ta 1.619 1.619 -1.619", "Ta -1.619 -1.619 1.619", "Ta 1.619 -1.619 1.619", "Ta -1.619 1.619 -1.619", "Ta -1.619 1.619 1.619", "Ta 1.619 1.619 1.619", "Ta 1.619 -1.619 -1.619", "Ta -1.619 -1.619 -1.619", "Ta 3.338 0 0", "Ta -3.338 0 0", "Ta 0 3.338 0", "Ta 0 0 3.338", "Ta 0 -3.338 0", "Ta 0 0 -3.338", "Ta 0 -3.297 3.297", "Ta 0 3.297 -3.297", "Ta -3.297 0 3.297", "Ta 3.297 3.297 0", "Ta 3.297 0 3.297", "Ta -3.297 3.297 0", "Ta 0 3.297 3.297", "Ta 0 -3.297 -3.297", "Ta 3.297 0 -3.297", "Ta 3.297 -3.297 0", "Ta -3.297 0 -3.297", "Ta -3.297 -3.297 0"]}}, "run_times": ["r²SCAN relaxation of the perfect crystal in our DFT code (1 atoms): 8 s on 8 vCPUs (AMD EPYC).", "r²SCAN relaxations from several starts, without symmetry, in our DFT code (64 atoms): 1,155 s on 16 vCPUs (AMD EPYC).", "r²SCAN search for lower electronic states in our DFT code (64 atoms): 2,522 s on 16 vCPUs (Intel Xeon).", "PBEsol stresses of the perfect crystal, for its volume, in our DFT code (1 atoms): 8 s on 8 vCPUs (AMD EPYC).", "PBEsol search for lower electronic states in our DFT code (64 atoms): 849 s on 16 vCPUs (AMD EPYC 9755).", "RPBE stresses of the perfect crystal, for its volume, in our DFT code (1 atoms): 8 s on 8 vCPUs (AMD EPYC).", "RPBE search for lower electronic states in our DFT code (64 atoms): 1,007 s on 16 vCPUs (AMD EPYC 9755).", "r²SCAN relaxation in our DFT code, in which at least one calculation stopped for want of memory: 342 s on 16 vCPUs (AMD EPYC 9R45).", "r²SCAN relaxation in our DFT code (216 atoms): 23 s on one H100.", "r²SCAN residual resistivity in our DFT code, in which at least one calculation stopped for want of memory: 968 s on 16 vCPUs (Intel Xeon Platinum 8488C).", "r²SCAN residual resistivity in our DFT code (216 atoms): 40 s on one H100.", "PBEsol residual resistivity in our DFT code, in which at least one calculation stopped for want of memory: 649 s on 16 vCPUs (Intel Xeon).", "PBEsol residual resistivity in our DFT code (216 atoms): 33 s on one H100.", "RPBE residual resistivity in our DFT code, in which at least one calculation stopped for want of memory: 452 s on 16 vCPUs (AMD EPYC).", "RPBE residual resistivity in our DFT code (216 atoms): 34 s on one H100.", "LAK stresses of the perfect crystal, for its volume, in our DFT code (1 atoms): 8 s on 8 vCPUs (AMD EPYC).", "LAK residual resistivity in our DFT code, in which at least one calculation stopped for want of memory: 439 s on 16 vCPUs (AMD EPYC 9755).", "LAK residual resistivity in our DFT code (216 atoms): 35 s on one H100.", "r²SCAN residual resistivity in our DFT code, 2 runs (64 atoms): 198 to 232 s each on 16 vCPUs (AMD EPYC 9755).", "r²SCAN+SOC residual resistivity in our DFT code, in which at least one calculation stopped for want of memory: 982 s on 16 vCPUs (Intel Xeon Platinum 8488C).", "r²SCAN+SOC residual resistivity in our DFT code (64 atoms): 35 s on one H100.", "r²SCAN single point on the perfect supercell in our DFT code, 2 runs (64 to 216 atoms): 75 to 311 s each on 16 vCPUs (Intel Xeon, Intel Xeon 6975P-C).", "PBEsol single point on the perfect supercell in our DFT code (216 atoms): 241 s on 16 vCPUs (Intel Xeon 6975P-C).", "RPBE single point on the perfect supercell in our DFT code (216 atoms): 141 s on 16 vCPUs (AMD EPYC).", "r²SCAN stresses of the perfect crystal, for its volume, in our DFT code (1 atoms): 9 s on 8 vCPUs (AMD EPYC)."]}